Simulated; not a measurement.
{"formula": "TaPt14Cu", "space_group": "P4/mmm", "property": "Bader charges", "method": {"name": "r²SCAN, with Bader's analysis of the density", "program": "our DFT code", "known_error": "In our tests on over 100 crystals, our DFT code's and VASP's mean charges of an element differed by 0.01 e in the median, and by about 0.3 e at most, in perchlorates, where our DFT code's match a calculation with all the electrons."}, "notes": ["Sites are numbered by element in the order of the structure's list, and are given only where an element's atoms differ by 0.05 e or more.", "A Bader charge is not an oxidation state: in a salt it's usually smaller, and in an alloy it also counts how the atoms share the space.", "Our own script averages the atoms' charges, and gives any maximum of the density on a bond between two like atoms of a non-metal or metalloid to those atoms.", "Electrons between the atoms, as in an electride, count as an atom's unless the density has a maximum there.", "The values leave out spin–orbit coupling."], "values": {"mean_charges_e": {"Ta": 1.89, "Pt": -0.17, "Cu": 0.51}, "charges_of_unlike_sites_e": {"Pt1": 0.01, "Pt2": -0.12, "Pt3": -0.06, "Pt4": -0.29, "Pt5": -0.2}, "mean_basin_volumes_Å3": {"Ta": 11.2, "Pt": 15.8, "Cu": 10.0}}, "structure": {"cell": {"a": 5.551, "c": 7.879}, "sites": [["Ta", "1a", 0, 0, 0], ["Pt", "1b", 0, 0, 0.5], ["Pt", "1d", 0.5, 0.5, 0.5], ["Pt", "2e", 0, 0.5, 0.5], ["Pt", "2f", 0, 0.5, 0], ["Pt", "8r", 0.25, 0.25, 0.2426], ["Cu", "1c", 0.5, 0.5, 0]], "relaxed_in": "r²SCAN", "starting_structure": "a calculated one from the Alexandria database"}, "ground_state": {"method": "r²SCAN", "program": "our DFT code", "energy_above_hull_meV_per_atom": 41, "magnetic_order": "none"}, "run_times": {"this_property": ["Our DFT code, r²SCAN single point with Bader charges (16 atoms, 864 k-points): 58 s on 16 vCPUs (Intel Xeon)."]}}